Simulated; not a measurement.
{"formula": "CaTa4O11", "space_group": "P6_322", "property": "the electronic and static permittivities, Born charges and optical vibrations at Γ", "method": {"name": "the dielectric response, starting from the crystal as relaxed in r²SCAN+D3", "program": "our DFT code", "run_in": "r²SCAN+D3", "as_run": ["Our DFT code calculated the response to a field and the vibrations at Γ by perturbation theory in r²SCAN+D3, for the relaxed crystal."], "by_quantity": ["birefringence: r²SCAN+D3, of the electrons alone, at long wavelengths; in size", "refractive index: r²SCAN+D3, of the electrons alone, at long wavelengths"], "in_general": "Perturbation theory gives the electronic permittivity and, except in most magnets, the Born charges. Where it can't take the ground state's functional, another stands in. Harmonic vibrations give the ions' part. Against measurements, r²SCAN's electronic permittivity was typically 5% off (HSE06's 2%), at worst 31% high or 66% low, and the top frequency 3%. Across 120 crystals, r²SCAN's static permittivity was typically 4% off below 20, and 21% above. Our DFT code gives the electrons' response and force constants. A repeat uses VASP. Our own scripts take slopes where runs give only forces or Berry phases, impose symmetry and sum rules, find the modes, and apply Gonze and Lee's formulas."}, "notes": ["Our DFT code calculated the response to a field and the vibrations at Γ by perturbation theory in r²SCAN+D3, for the relaxed crystal."], "structure": {"cell": {"a": 6.207, "c": 12.264}, "sites": [["Ca", "2c", "1/3", "2/3", 0.25], ["Ta", "2d", "1/3", "2/3", 0.75], ["Ta", "6g", 0.641, 0, 0], ["O", "4f", "1/3", "2/3", 0.0344], ["O", "6g", 0.2463, 0, 0], ["O", "12i", 0.0541, 0.433, 0.656]], "relaxed_in": "r²SCAN+D3", "starting_structure": "a measured one from the Crystallography Open Database"}, "values": {"electronic_permittivity": 4.74, "static_permittivity": 36.4, "refractive_index": 2.176, "birefringence": 0.059, "lowest_optical_vibration_at_Γ_in_cm⁻¹": 63, "highest_vibration_at_Γ_without_the_longitudinal_shift_in_cm⁻¹": 910, "highest_vibration_at_Γ_with_the_longitudinal_shift_in_cm⁻¹": 914}, "notes_on_the_results": {"notes": ["Electronic permittivity ε∞, with the ions held: 4.65 in the plane of a and b and 4.91 along c, with a mean of 4.74. Well below the gap and above the vibrations, the mean gives a refractive index of 2.176, and the birefringence is 0.059, with the higher index for a field along c.", "Born charges in e, as means over directions: Ca +2.52, Ta1 +7.52 (principal values +6.29, +6.29 and +9.98), Ta2 +7.08 (principal values +6.16, +6.73 and +8.36), O1 −2.73 (principal values −3.35, −3.35 and −1.48), O2 −2.87 (principal values −5.45, −2.18 and −0.98), O3 −2.87 (principal values −5.59, −1.97 and −1.04).", "Static permittivity, with the ions free and the cell held: 30.6 in the plane of a and b and 48.0 along c, with a mean of 36.4. Of the 31.7 that the ions add to the mean, 6.06 comes from the vibration at 116 cm⁻¹ (kinetic energy 60% Ta, 22% Ca and 18% O), 5.31 from that at 174 cm⁻¹ (45% Ca, 43% O and 12% Ta) and 3.97 from that at 122 cm⁻¹ (55% Ta, 34% Ca and 11% O). The polar vibrations' mean frequency, weighted by what each adds and taken over inverse squares, is 168 cm⁻¹.", "Optical vibrations at Γ, without the longitudinal shift, run from 63 to 910 cm⁻¹, and number 93. The lowest one's kinetic energy is 90% Ta, and the highest one's 100% O. With the field that a long polar wave brings, the highest frequency in any direction is 914 cm⁻¹."]}, "run_times": {"this_calculation": ["Our DFT code, r²SCAN+D3 DFPT Γ-point phonons, permittivity and Born charges with their ground state (32 atoms, 32 k-points, further k-points of its own for the field's response): 1.9 min on 16 vCPUs (AMD EPYC)."]}}